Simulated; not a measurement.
{"formula": "CaCoIr", "space_group": "Imma", "property": "relaxed structure and formation energy", "method": {"name": "r²SCAN", "program": "dft", "known_error": "On magnetic metals in our tests, it missed measured formation enthalpies by 0.08 eV per atom and volumes by 2% on average. Its competing phases and elements may have used any of our builds. Put on one zero, their energies agreed within 0.13 meV per atom in nine of ten, but about one magnetic run in fifty ended in another state."}, "notes": ["A learned potential took the relaxation's first steps, and DFT finished it. No distortion of lower symmetry was looked for, except any that an order of spins or orbitals brings, so the crystal may be unstable against one.", "The values with spin–orbit coupling rest on a further run, with no atom moved and the spins started along c. All the others leave it out.", "The hull is built from a list of measured and predicted phases of these elements, in the same method. Most of those were relaxed by a learned potential and then loosely by DFT, which in a few left the potential's cell as it was.", "In our tests the cohesive energies of 22 transition metals missed by 0.4 eV per atom on average, and a compound carries its elements' errors in proportion.", "The states at the Fermi level are averaged over about 0.1 eV.", "Our list of phases has no other structure of this formula, so none was compared.", "r²SCAN puts the magnetic metals Cr, Fe and Co too low in energy beside many of their compounds, so one that has been made can seem unstable, most of all where that element is among its competing phases. In our tests, the formation energies of CoSb, Co₂P, Zr₂Co, HfCo₂, FeGe, FeSi and Cr₃Si lay about 0.1 to 0.2 eV per atom above measured ones, but those of Pt's alloys with Cr or Fe (CrPt₃, FePt, FePt₃ and Fe₃Pt) lay about as far below.", "r²SCAN can give a metal moments that are too large, or that the real one lacks, and can choose the wrong order."], "values": {"formation_energy_eV_per_atom": -0.269, "energy_above_hull_meV_per_atom": 37, "cohesive_energy_eV_per_atom": 4.91, "band_gap_eV": 0.0, "states_at_fermi_level_per_eV_per_atom": 0.57, "unenhanced_sommerfeld_coefficient_mJ_per_K2_per_mol_of_atoms": 1.34, "density_g_per_cm3": 9.54, "volume_Å3_per_atom": 16.9, "magnetic_order": "antiferromagnetic", "kind_of_order_is_decided_in_this_method": true, "net_moment_μB_per_formula_unit": 0.0, "formation_energy_with_spin_orbit_eV_per_atom": -0.27, "band_gap_with_spin_orbit_eV": 0.0, "states_at_fermi_level_with_spin_orbit_per_eV_per_atom": 0.55, "dimensions_of_bonding": 3, "is_polar": false, "nearest_neighbours_Å": {"Co–Ir": 2.59, "Ca–Ir": 2.97}, "neighbours": {"Ca": "6 Ir (2 at 2.97 and 4 at 3.11 Å), 6 Co (2 at 2.99 and 4 at 3.12 Å) and 4 Ca (2 at 3.18 and 2 at 3.24 Å)", "Co": "4 Ir at 2.59 Å, 2 Co at 2.65 Å and 6 Ca (2 at 2.99 and 4 at 3.12 Å) [icosahedron]", "Ir": "4 Co at 2.59 Å, 2 Ir at 2.69 Å and 6 Ca (2 at 2.97 and 4 at 3.11 Å) [icosahedron]"}, "lowest_mixture_of_other_formulas": [{"formula": "CaIr2", "space_group": "P6_3/mmc", "share_of_atoms": 0.375, "formation_energy_eV_per_atom": -0.545, "structure_is_by_analogy": true}, {"formula": "Co", "share_of_atoms": 0.333}, {"formula": "Ca5Ir2", "space_group": "C2/c", "share_of_atoms": 0.292, "formation_energy_eV_per_atom": -0.347, "structure_is_from": "Alexandria"}], "energy_above_that_mixture_meV_per_atom": 37}, "structure": {"cell": {"a": 5.301, "b": 5.379, "c": 7.114}, "sites": [["Ca", "4e", 0, 0.25, 0.627], ["Co", "4c", 0.25, 0.25, 0.25], ["Ir", "4a", 0, 0, 0]], "relaxed_in": "r²SCAN", "before_relaxation": {"source": "a calculated one from the Alexandria database", "space_group": "Imma", "cell": {"a": 5.122, "b": 5.379, "c": 7.335}, "sites": [["Ca", "4e", 0, 0.25, 0.6253], ["Co", "4c", 0.25, 0.25, 0.25], ["Ir", "4a", 0, 0, 0]]}}, "notes_on_the_results": {"notes": ["The formation energy is relative to fcc Ca, ferromagnetic fcc Co (lower in r²SCAN than its usual form) and fcc Ir."]}, "run_times": {"relaxation_and_ground_state": ["The learned potential PET-OMat, first guess at the structure, which DFT may not use (6 atoms): 11 s on 4 vCPUs (AMD EPYC).", "r²SCAN single point, 6 runs (6 atoms): from 8 s (108 k-points, spin-polarised) to 25 s (8×8×8 k-mesh, spin-polarised, light settings) on 4 vCPUs (AMD EPYC), summing to 1.8 min.", "r²SCAN single point, 16 runs (spin-polarised): from 9 s (6 atoms, 8×8×8 k-mesh, light settings) to 59 s (24 atoms, 252 k-points) on 16 vCPUs (AMD EPYC), summing to 5.8 min.", "r²SCAN relaxation, 4 runs (spin-polarised): from 15 s (6 atoms, 384 k-points, 7 steps) to 49 s (24 atoms, 96 k-points, 6 steps) on 16 vCPUs (AMD EPYC), summing to 99 s.", "r²SCAN single point with band energies (6 atoms, 1,008 k-points, bands at 546 k-points, spin-polarised): 44 s on 16 vCPUs (AMD EPYC).", "r²SCAN single point with density of states (6 atoms, 6×6×6 k-mesh, 12×12×12 k-mesh for the density of states, spin-polarised): 13 s on 16 vCPUs (AMD EPYC).", "r²SCAN+SOC single point with density of states (6 atoms, 6×6×6 k-mesh, 12×12×12 k-mesh for the density of states): 33 s on 16 vCPUs (AMD EPYC).", "Together these used 2.5 vCPU-hours."]}}